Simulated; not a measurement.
{"formula": "RbCaCrCl6", "space_group": "P-31c", "property": "relaxed structure and formation energy", "method": {"name": "r²SCAN+U+rVV10 (U = 1 eV on Cr)", "program": "dft", "known_error": "On oxides and halides with a U in our tests, it missed measured formation enthalpies by 0.03 eV per atom and volumes by 2% on average. Its competing phases and elements may have used any of our builds. Put on one zero, their energies agreed within 0.13 meV per atom in nine of ten, but about one magnetic run in fifty ended in another state."}, "notes": ["A learned potential took the relaxation's first steps, and DFT finished it. No distortion of lower symmetry was looked for, except any that an order of spins or orbitals brings, so the crystal may be unstable against one.", "The hull is built from a list of measured and predicted phases of these elements, in the same method. Most of those were relaxed by a learned potential and then loosely by DFT, which in a few left the potential's cell as it was.", "The energies of the metals with a U, and of O₂, F₂ and Cl₂, each have a shift that is fitted to measured formation enthalpies.", "The formation energy is relative to bcc Rb, fcc Ca, Cr's fitted energy and Cl₂'s fitted energy.", "Our list of phases has no other structure of this formula, so none was compared.", "In our tests on five chlorides and bromides, the gap in r²SCAN with a U was up to 1.5 eV too narrow.", "r²SCAN+U+rVV10 can choose the wrong magnetic order, or give one to a crystal that really has none."], "caution": "Some of these results are doubtful; see the notes after them.", "values": {"formation_energy_eV_per_atom": -2.035, "energy_above_hull_meV_per_atom": 45, "band_gap_eV": 3.08, "gap_is_direct": true, "least_direct_gap_eV": 3.08, "density_g_per_cm3": 2.41, "volume_Å3_per_atom": 29.83, "magnetic_order": "ferromagnetic", "kind_of_order_is_decided_in_this_method": false, "net_moment_μB_per_formula_unit": 3.0, "dimensions_of_bonding": 3, "is_polar": false, "nearest_neighbours_Å": {"Cr–Cl": 2.37, "Ca–Cl": 2.72, "Rb–Cl": 3.23}, "neighbours": {"Rb": "6 Cl at 3.23 Å [RbCl₆ octahedron, angles 83 to 97°]", "Ca": "6 Cl at 2.72 Å [CaCl₆ octahedron, angles 75 to 96°]", "Cr": "6 Cl at 2.37 Å [CrCl₆ octahedron]", "Cl": "1 Cr at 2.37 Å, 1 Ca at 2.72 Å and 1 Rb at 3.23 Å"}, "shortest_distances_of_other_pairs_Å": {"Ca–Cr": 3.85}, "lowest_mixture_of_other_formulas": [{"formula": "Rb3Cr2Cl9", "space_group": "P6_3/mmc", "share_of_atoms": 0.518, "formation_energy_eV_per_atom": -1.846, "structure_is_by_analogy": true}, {"formula": "CaCl2", "space_group": "Pbca", "share_of_atoms": 0.333, "formation_energy_eV_per_atom": -2.734, "structure_is_by_analogy": true}, {"formula": "CrCl3", "space_group": "R-3", "share_of_atoms": 0.148, "formation_energy_eV_per_atom": -1.428, "structure_is_from": "the Materials Project"}], "energy_above_that_mixture_meV_per_atom": 45}, "structure": {"cell": {"a": 6.674, "c": 13.918}, "sites": [["Rb", "2b", 0, 0, 0], ["Ca", "2c", "1/3", "2/3", 0.25], ["Cr", "2d", "2/3", "1/3", 0.25], ["Cl", "12i", 0.0397, 0.3865, 0.6501]], "relaxed_in": "r²SCAN+U+rVV10 (U = 1 eV on Cr)", "before_relaxation": {"source": "a calculated one from the Alexandria database", "space_group": "P-31c", "cell": {"a": 6.77, "c": 14.335}, "sites": [["Rb", "2b", 0, 0, 0], ["Ca", "2c", "1/3", "2/3", 0.25], ["Cr", "2d", "2/3", "1/3", 0.25], ["Cl", "12i", 0.0414, 0.3907, 0.6527]]}}, "notes_on_the_results": {"notes": ["The lowest orders that were compared lie within 1 meV per magnetic atom of each other, so in this method the crystal would order only below about 10 K, if at all, unless other pairs of spins couple more strongly.", "Through its 6 Cl, Ca shares edges with 3 Cr. Through its 6 Cl, Cr shares edges with 3 Ca. That count leaves out Rb.", "The CaCl₂ in the mixture lies 10 meV per atom below a measured form, which is in space group Pnnm (COD 1011280).", "The magnetic order is undecided, since the lowest states are too close to rank with confidence.", "Occupations of the d shells' natural orbitals, out of 1 for each spin, with U = 1 eV on Cr: Cr, majority 0.98 × 3, 0.37 × 2 and minority 0.25 × 2, 0.08 × 3.", "The band gap is direct, at a point near k = (0.6, −0.28, 0.41). Both edges of the gap belong to the majority spin. The conduction bands are as low at M, to within 0.01 eV. Here k is in the reciprocal axes of the conventional cell."]}, "run_times": {"relaxation_and_ground_state": ["The learned potential PET-OMat, first guess at the structure, which DFT may not use (18 atoms): 7 s on 4 vCPUs (AMD EPYC).", "r²SCAN+U+rVV10 single point, 6 runs (18 atoms): from 14 s (12 k-points, light settings) to 30 s (32 k-points, spin-polarised) on 4 vCPUs (Intel Xeon), summing to 2.3 min.", "r²SCAN+U+rVV10 single point, 6 runs (spin-polarised): from 10 s (36 atoms, 6 k-points, light settings) to 25 s (36 atoms, 16 k-points, light settings) on 16 vCPUs (Intel Xeon), summing to 84 s.", "r²SCAN+U+rVV10 relaxation (18 atoms, 32 k-points, spin-polarised, 6 steps): 13 s on 16 vCPUs (Intel Xeon).", "r²SCAN+U+rVV10 single point with band energies, 3 runs (18 atoms, 75 k-points, spin-polarised): from 15 s (bands at 21 k-points) to 22 s (bands at 32 k-points) on 16 vCPUs (Intel Xeon), summing to 56 s.", "Together these used 50 vCPU-minutes."]}}